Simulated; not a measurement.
{"formula": "Sc5GaSn3", "space_group": "P6_3/mcm", "property": "plasma frequency and Fermi velocity", "method": {"name": "r²SCAN", "program": "The DFT code and BoltzTraP2 26.3.1", "known_error": "In our tests on 28 metals, its plasma frequencies missed the measured ones by 13% in the median and were mostly too high, most of all in the magnets Fe and FeSn, at 1.7 and 2.6 times the measured."}, "notes": ["BoltzTraP2 interpolated the bands from 2002 irreducible k-points. The sums over the Fermi surface are at 300 K, without spin–orbit coupling. The plasma frequency is Drude's, unscreened. All electrons are taken to have one mean free path λ, which isn't calculated. Correlations that make electrons heavier are left out.", "These are the figures of the magnetic order that is given, and can change much with that order."], "caution": "The crystal's structure or ground state is in some doubt; see the notes after the results.", "structure": {"cell": {"a": 8.661, "c": 6.098}, "sites": [["Sc", "4d", "1/3", "2/3", 0], ["Sc", "6g", 0.2617, 0, 0.25], ["Ga", "2b", 0, 0, 0], ["Sn", "6g", 0.6126, 0, 0.25]], "relaxed_in": "r²SCAN", "starting_structure": "a calculated one from the Open Quantum Materials Database"}, "values": {"plasma_frequency_eV": 2.38, "rms_fermi_velocity_1e5_m_per_s": 2.24, "resistivity_times_mean_free_path_1e-16_ohm_m2": 20.9, "lowest_plasma_frequency_eV": 1.97, "highest_plasma_frequency_eV": 3.04, "resistivity_times_mean_free_path_along_best_axis_1e-16_ohm_m2": 13.3, "resistivity_times_mean_free_path_along_worst_axis_1e-16_ohm_m2": 29.4}, "ground_state": {"method": "r²SCAN", "program": "dft", "energy_above_hull_meV_per_atom": 0, "magnetic_order": "antiferromagnetic", "kind_of_order_is_decided_in_this_method": false}, "notes_on_the_results": {"notes": ["The plasma frequency is 1.97 eV in the ab plane and 3.04 along c, with a root mean square of 2.38. On their own k-mesh, these sums have 0.95 states per eV and atom at the Fermi level.", "The resistivity times λ is 29.4 × 10⁻¹⁶ Ω m² in the ab plane and 13.3 along c, with a harmonic mean of 20.9.", "The remaining notes are on the crystal's structure and ground state.", "The magnetic order is undecided, since the lowest states are too close to rank with confidence. DFT often gives a metal weak moments that the real one lacks, so this one's may not be real."]}, "run_times": {"this_property": ["r²SCAN single point with band energies, 14 runs (18 atoms, 288 k-points, spin-polarised): from 44 s (bands at 30 k-points) to 3.2 min (bands at 320 k-points) on 16 vCPUs (AMD EPYC), summing to 30 min.", "BoltzTraP2, band interpolation and Boltzmann transport, 6 runs (18 atoms, 20 bands): from 4 s (128 irreducible k-points) to 51 s (2,002 irreducible k-points) on 4 vCPUs (AMD EPYC), summing to 82 s.", "Together these used 8.1 vCPU-hours."]}}